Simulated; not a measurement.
{"formula": "Y3Pd2Sn3", "space_group": "Cmcm", "property": "relaxed structure and formation energy", "method": {"name": "r²SCAN", "program": "dft", "known_error": "On alloys and other crystals with few anions or none in our tests, it missed measured formation enthalpies by 0.05 eV per atom and volumes by 1.5% on average. Its competing phases and elements may have used any of our builds. Put on one zero, their energies agreed within 0.13 meV per atom in nine of ten, but about one magnetic run in fifty ended in another state."}, "notes": ["A learned potential took the relaxation's first steps, and DFT finished it. No distortion of lower symmetry was looked for, except any that an order of spins or orbitals brings, so the crystal may be unstable against one.", "The values with spin–orbit coupling rest on a further run, with no atom moved. All the others leave it out.", "The hull is built from a list of measured and predicted phases of these elements, in the same method. Most of those were relaxed by a learned potential and then loosely by DFT, which in a few left the potential's cell as it was.", "In our tests the cohesive energies of 22 transition metals missed by 0.4 eV per atom on average, and a compound carries its elements' errors in proportion.", "The states at the Fermi level are averaged over about 0.1 eV.", "A label such as Y1 counts that element's sites, in the structure's order.", "The formation energy is relative to hcp Y (ferromagnetic in r²SCAN, unlike the real metal; the moments lower that metal by about 40 meV per Y atom), fcc Pd (ferromagnetic in r²SCAN, unlike the real metal; the moments lower that metal by about 10 meV per Pd atom) and grey Sn.", "Our list of phases has no other structure of this formula, so none was compared.", "r²SCAN puts grey tin, the reference for Sn, about 0.1 eV per atom too far below white tin, the metal (against the real difference in Mehl et al., arXiv:2010.07168). So a metal's formation energy can be about 0.1 eV too high for each Sn atom, as our fit to measured intermetallics also finds, with a wide scatter. That changes its energy above the hull only where elemental Sn is a competing phase."], "structure": {"cell": {"a": 4.539, "b": 10.931, "c": 15.185}, "sites": [["Y", "4c", 0, 0.1458, 0.25], ["Y", "8f", 0, 0.4164, 0.1096], ["Pd", "8f", 0, 0.2949, 0.6058], ["Sn", "4c", 0, 0.8546, 0.25], ["Sn", "8f", 0, 0.1232, 0.0375]], "relaxed_in": "r²SCAN", "before_relaxation": {"source": "a guess, made by putting other elements into another crystal's structure, and relaxing or resizing it with learned potentials", "space_group": "Cmcm", "cell": {"a": 4.544, "b": 10.988, "c": 15.171}, "sites": [["Y", "4c", 0, 0.1439, 0.25], ["Y", "8f", 0, 0.4145, 0.1088], ["Pd", "8f", 0, 0.291, 0.6038], ["Sn", "4c", 0, 0.855, 0.25], ["Sn", "8f", 0, 0.1207, 0.0396]]}}, "values": {"formation_energy_eV_per_atom": -0.948, "energy_above_hull_meV_per_atom": 7, "cohesive_energy_eV_per_atom": 4.74, "band_gap_eV": 0.0, "states_at_fermi_level_per_eV_per_atom": 0.31, "unenhanced_sommerfeld_coefficient_mJ_per_K2_per_mol_of_atoms": 0.73, "density_g_per_cm3": 7.37, "volume_Å3_per_atom": 23.55, "magnetic_order": "none", "formation_energy_with_spin_orbit_eV_per_atom": -0.948, "band_gap_with_spin_orbit_eV": 0.0, "states_at_fermi_level_with_spin_orbit_per_eV_per_atom": 0.31, "dimensions_of_bonding": 3, "is_polar": false, "nearest_neighbours_Å": {"Pd–Sn": 2.65, "Y–Pd": 3.16, "Y–Sn": 3.18}, "neighbours": {"Y1": "5 Sn (1 at 3.18, 2 at 3.22 and 2 at 3.24 Å), 4 Pd at 3.22 Å and 2 Y at 3.65 Å", "Y2": "4 Pd (1 at 3.16, 2 at 3.24 and 1 at 3.53 Å), 7 Sn (2 at 3.19, 2 at 3.21 and 3 at 3.39 Å) and 2 Y at 3.65 and 3.80 Å", "Pd": "4 Sn (2 at 2.65, 1 at 2.73 and 1 at 2.87 Å) and 6 Y at 3.16 to 3.53 Å", "Sn1": "2 Pd at 2.73 Å (107° apart) and 7 Y (1 at 3.18, 4 at 3.19 and 2 at 3.22 Å)", "Sn2": "3 Pd (2 at 2.65 and 1 at 2.87 Å), 1 Sn at 2.92 Å and 6 Y (2 at 3.21, 1 at 3.24 and 3 at 3.39 Å)"}, "lowest_mixture_of_other_formulas": [{"formula": "YPdSn", "space_group": "Pnma", "share_of_atoms": 0.75, "formation_energy_eV_per_atom": -0.989, "structure_is_from": "the Materials Project"}, {"formula": "YSn", "space_group": "Cmcm", "share_of_atoms": 0.25, "formation_energy_eV_per_atom": -0.853, "structure_is_by_analogy": true}], "energy_above_that_mixture_meV_per_atom": 7}, "notes_on_the_results": {"notes": ["The relaxed crystal is itself among the listed phases, one built by analogy with a form of Y₃Pd₂Si₃.", "No lower state came from starting with parallel spins."]}, "run_times": {"relaxation_and_ground_state": ["The learned potential PET-MAD, first guess at the structure, which DFT may not use (16 atoms): 15 s on 4 vCPUs (AMD EPYC).", "r²SCAN single point, 2 runs (16 atoms): 18 s (96 k-points, light settings) and 26 s (30 k-points, spin-polarised) on 4 vCPUs (AMD EPYC).", "r²SCAN single point, 3 runs (16 atoms): from 13 s (96 k-points, spin-polarised, light settings) to 15 s (288 k-points) on 16 vCPUs (AMD EPYC), summing to 43 s.", "r²SCAN relaxation (16 atoms, 120 k-points, 6 steps): 24 s on 16 vCPUs (Intel Xeon).", "r²SCAN single point with band energies (16 atoms, 180 k-points, bands at 150 k-points): 28 s on 16 vCPUs (AMD EPYC).", "r²SCAN single point with density of states (16 atoms, 54 k-points, 432-point k-mesh for the density of states): 17 s on 16 vCPUs (AMD EPYC).", "r²SCAN+SOC single point with density of states (16 atoms, 54 k-points, 432-point k-mesh for the density of states): 53 s on 16 vCPUs (AMD EPYC).", "Together these used 48 vCPU-minutes."]}}